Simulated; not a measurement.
{"formula": "LaCrIrO6", "space_group": "P-31c", "property": "Bader charges", "method": {"name": "r²SCAN+U (U = 1 eV on Cr), with Bader's analysis of the density", "program": "our DFT code", "known_error": "In our tests on over 100 crystals, our DFT code's and VASP's mean charges of an element differed by 0.01 e in the median, and by about 0.3 e at most, in perchlorates, where our DFT code's match a calculation with all the electrons."}, "notes": ["A Bader charge is not an oxidation state: in a salt it's usually smaller, and in an alloy it also counts how the atoms share the space.", "Our own script averages the atoms' charges, and gives any maximum of the density on a bond between two like atoms of a non-metal or metalloid to those atoms.", "The values leave out spin–orbit coupling.", "The remaining notes are on the crystal's structure and ground state.", "The magnetic orders were compared without spin–orbit coupling, which is strong on Ir, and can change which is lowest.", "r²SCAN+U can choose the wrong magnetic order, or give one to a crystal that really has none."], "caution": "The crystal's structure or ground state is in some doubt; see the notes after the results.", "structure": {"cell": {"a": 5.145, "c": 10.314}, "sites": [["La", "2b", 0, 0, 0], ["Cr", "2c", "1/3", "2/3", 0.25], ["Ir", "2d", "2/3", "1/3", 0.25], ["O", "12i", 0.0024, 0.3732, 0.6466]], "relaxed_in": "r²SCAN+U (U = 1 eV on Cr)", "starting_structure": "a calculated one from the Open Quantum Materials Database"}, "values": {"mean_charges_e": {"La": 2.3, "Cr": 1.95, "Ir": 2.21, "O": -1.08}, "mean_basin_volumes_Å3": {"La": 19.2, "Cr": 7.3, "Ir": 10.9, "O": 13.5}}, "ground_state": {"method": "r²SCAN+U", "program": "our DFT code", "energy_above_hull_meV_per_atom": 58, "magnetic_order": "antiferromagnetic"}, "notes_on_the_results": {"notes": ["The remaining notes are on the crystal's structure and ground state.", "The crystal has moments on Ir, which has no U, and in our tests on such compounds the gap in r²SCAN+U was typically a third of HSE06's."]}, "run_times": {"this_property": ["Our DFT code, r²SCAN+U single point with Bader charges (18 atoms, 196 k-points, spin-polarised): 40 s on 16 vCPUs (AMD EPYC)."]}}